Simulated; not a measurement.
{"formula": "CrPt4Cu3", "space_group": "I4/mmm", "property": "magnetic moments under pressure", "method": {"name": "r²SCAN, from cells of slightly less and more volume with the shape and atoms relaxed, at 0 K", "program": "dft", "known_error": "In our tests of r²SCAN on three strongly magnetic metals, the net moment's fall with pressure was within 12% of the measured one in two of them, but three times too small in YFe₂, and in 29 crystals whose d ln m/d ln V was 1 or more, another meta-GGA found no magnetic order in half, and typically differed by a factor of two in the rest."}, "notes": ["The values leave out spin–orbit coupling.", "The remaining notes are on the crystal's structure and ground state.", "r²SCAN puts the magnetic metals Cr, Fe and Co too low in energy beside many of their compounds, so one that has been made can seem unstable, most of all where that element is among its competing phases.", "r²SCAN can give a metal moments that are too large, or that the real one lacks, and can choose the wrong order."], "values": {"log_moment_slope_with_log_volume": 0.81, "hydrostatic_bulk_modulus_GPa": 209}, "structure": {"cell": {"a": 3.896, "c": 14.428}, "sites": [["Cr", "2a", 0, 0, 0], ["Pt", "8g", 0, 0.5, 0.1251], ["Cu", "2b", 0, 0, 0.5], ["Cu", "4e", 0, 0, 0.2506]], "relaxed_in": "r²SCAN", "starting_structure": "a calculated one from the Alexandria database"}, "ground_state": {"method": "r²SCAN", "program": "dft", "energy_above_hull_meV_per_atom": 9, "magnetic_order": "ferromagnetic"}, "notes_on_the_results": {"notes": ["With 2% less and more volume (steps of 0.02 in ln V), and the shape and atoms relaxed, in the same magnetic order, the pressure changes by +4.41 and −3.97 GPa, which is a bulk modulus of 209 GPa. Each 1% of volume changes a by 0.28% and c by 0.43%.", "The integral of the spin density's size, which is 0.47 μB per atom, changes by −1.65% when squeezed and by +1.59% when stretched, so d ln m/d ln V is 0.81. The net moment changes by −0.038 and +0.035 μB per formula unit."]}, "run_times": {"this_property": ["r²SCAN relaxation in a fixed cell, 5 runs (8 atoms, 800 k-points, spin-polarised): from 8 s (1 step) to 18 s (3 steps) on 16 vCPUs (AMD EPYC), summing to 71 s."]}}